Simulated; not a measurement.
{"formula": "BiI3", "space_group": "P-31m", "property": "Seebeck coefficient against doping and temperature", "of": {"carriers": "holes"}, "method": {"name": "Boltzmann equation at a constant relaxation time, on r²SCAN's bands with spin–orbit coupling and without rVV10", "program": "The DFT code and BoltzTraP2 26.3.1", "known_error": "In our only tests with gaps over 1 eV in r²SCAN, on three oxides and TiCoSb, whose gaps reach 2.2 eV, it fell short of all 14 measured coefficients, typically by a third."}, "notes": ["BoltzTraP2 interpolated the bands from 53 k-points that symmetry leaves distinct, and misses further points near the edges by about 1 meV.", "Each mass is that of one parabolic band with as many holes and the same conductivity or Seebeck coefficient.", "The values without an axis are for grains of all orientations side by side.", "While one sign of carrier conducts, the coefficient depends on how the relaxation time changes with energy, and not on its length. The second set of values has scattering in proportion to the density of states, which in doped crystals missed measurements by more, nearly always falling short, and sometimes had the wrong sign.", "Doping only moves the Fermi level in the static crystal's bands, which is crude at 10²¹ per cm³. Phonon drag and polarons are left out, and whether the crystal can be so doped or so heated isn't calculated.", "The remaining notes are on the crystal's structure and ground state.", "Without spin–orbit coupling, the gap in r²SCAN+rVV10 of a compound of Pb, Bi or Po can be far wider than the real one, as it is in PbTe and Bi₂Te₃.", "With spin–orbit coupling a gap in r²SCAN+rVV10 is usually too narrow, so it needn't be nearer the real one than the gap without."], "caution": "Some of these results are doubtful; see the notes after them.", "values": {"net_doping_per_cm3": [1e+18, 1e+19, 1e+20, 1e+21], "seebeck_coefficient_microvolt_per_K": {"300 K": [620, 424, 244, 98], "600 K": [733, 535, 339, 156], "900 K": [752, 582, 384, 192]}, "seebeck_coefficient_with_scattering_by_density_of_states_microvolt_per_K": {"300 K": [489, 294, 124, 34], "600 K": [634, 436, 244, 93], "900 K": [322, 505, 314, 139]}, "seebeck_coefficient_by_axis_microvolt_per_K": {"a": {"300 K": [634, 438, 254, 94], "600 K": [731, 532, 336, 147], "900 K": [738, 573, 375, 180]}, "c": {"300 K": [594, 398, 224, 108], "600 K": [739, 542, 348, 175], "900 K": [781, 599, 402, 213]}}, "conductivity_over_relaxation_time_1e18_per_ohm_m_s": {"300 K": [0.017, 0.16, 1.6, 12], "600 K": [0.011, 0.11, 1.1, 9.1], "900 K": [0.0086, 0.084, 0.83, 7.4]}, "conductivity_over_relaxation_time_by_axis_1e18_per_ohm_m_s": {"a": {"300 K": [0.016, 0.16, 1.6, 12], "600 K": [0.011, 0.11, 1.1, 9.3], "900 K": [0.0086, 0.084, 0.83, 7.3]}, "c": {"300 K": [0.017, 0.17, 1.5, 9.8], "600 K": [0.01, 0.1, 1.0, 8.6], "900 K": [0.0086, 0.085, 0.84, 7.7]}}, "undoped_seebeck_coefficient_microvolt_per_K": {"900 K": -508}, "undoped_seebeck_coefficient_with_scattering_by_density_of_states_microvolt_per_K": {"900 K": -694}, "undoped_seebeck_coefficient_by_axis_microvolt_per_K": {"a": {"900 K": -553}, "c": {"900 K": -348}}, "undoped_conductivity_over_relaxation_time_1e18_per_ohm_m_s": {"900 K": 0.0029}, "undoped_conductivity_over_relaxation_time_by_axis_1e18_per_ohm_m_s": {"a": {"900 K": 0.0034}, "c": {"900 K": 0.0019}}, "undoped_carriers_of_each_sign_per_cm3": {"900 K": 5.4e+16}, "fermi_level_below_the_valence_band_top_eV": {"300 K": [-0.11, -0.05, 0.02, 0.11], "600 K": [-0.3, -0.18, -0.06, 0.08], "900 K": [-0.52, -0.34, -0.16, 0.03]}, "conductivity_mass_in_electron_masses": {"300 K": [1.7, 1.7, 1.8, 2.4], "600 K": [2.5, 2.5, 2.6, 3.1], "900 K": [3.3, 3.3, 3.4, 3.8]}, "seebeck_mass_in_electron_masses": {"300 K": [2.7, 2.7, 3.0, 3.5], "600 K": [3.2, 3.2, 3.2, 3.2], "900 K": [3.1, 3.1, 3.1, 3.0]}, "highest_power_factor_over_relaxation_time_1e10_W_per_m_K2_s": {"300 K": 13, "600 K": 22, "900 K": 27}, "doping_at_that_power_factor_per_cm3": {"300 K": 5e+20, "600 K": 8e+20, "900 K": 1e+21}, "seebeck_coefficient_at_that_power_factor_microvolt_per_K": {"300 K": 144, "600 K": 176, "900 K": 192}, "gap_of_these_bands_eV": 1.27}, "structure": {"cell": {"a": 7.532, "c": 7.001}, "sites": [["Bi", "2c", "1/3", "2/3", 0], ["I", "6k", 0.3336, 0, 0.2572]], "relaxed_in": "r²SCAN+rVV10", "starting_structure": "a calculated one from the Materials Project"}, "ground_state": {"method": "r²SCAN+rVV10", "program": "dft", "energy_above_hull_meV_per_atom": 0, "magnetic_order": "none"}, "notes_on_the_results": {"notes": ["The undoped crystal's own electrons and holes change the coefficient by 10 μV/K or more up to 10¹⁸ per cm³ at 900 K, and the second set's often at heavier doping and lower temperature too. Those values hang on the gap, and on giving electrons and holes the same relaxation time. r²SCAN usually makes a gap too narrow. HSE06 gives these bands a gap of 1.53 eV.", "The bands have a gap of 1.27 eV, against a gap of 2.58 eV without spin–orbit coupling.", "Within 0.3 eV of their top, the valence bands have maxima at A (one valley), at a point near k = (0.17, 0.17, 0.07) (6 valleys, 0.22 eV lower), at A (one valley, 0.22 eV lower) and at A (one valley, 0.30 eV lower). Here k is in the reciprocal axes of the conventional cell. Valleys with a barrier of under 15 meV between them count as one.", "The undoped values hang on the gap, and the coefficient above all on the assumption that electrons and holes have the same relaxation time. At 900 K they hold only for a perfect crystal, since a real one's defects can outnumber so few carriers. At 300 and 600 K the gap is too wide for the sums to give them.", "The highest power factor is sought among the dopings of 10¹⁷ to 10²¹ per cm³ that give the coefficient the carriers' own sign, and leave the Fermi level within 0.5 eV of the gap. At 900 K it is still rising at one of those limits."]}, "run_times": {"this_property": ["r²SCAN single point, 2 runs (8 atoms): 8 s (36 k-points) and 12 s (150 k-points) on 4 vCPUs (AMD EPYC).", "r²SCAN single point with band energies, 3 runs (8 atoms, 36 k-points): from 8 s (bands at 3 k-points) to 15 s (bands at 38 k-points) on 4 vCPUs (AMD EPYC), summing to 34 s.", "r²SCAN+SOC single point with band energies, 2 runs (8 atoms, 36 k-points): 22 s (bands at 24 k-points) and 30 s (bands at 47 k-points) on 16 vCPUs (Intel Xeon).", "r²SCAN+SOC single point with band energies (8 atoms, 36 k-points, bands at 6 k-points): 28 s on 4 vCPUs (Intel Xeon).", "BoltzTraP2, band interpolation and Boltzmann transport (8 atoms, 12 bands, 53 irreducible k-points): 5 s on 4 vCPUs (AMD EPYC).", "BoltzTraP2, band interpolation and search for valleys (8 atoms, 12 bands, 53 irreducible k-points): 3 s on 4 vCPUs (AMD EPYC).", "Together these used 20 vCPU-minutes."]}}